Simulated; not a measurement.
{"formula": "FeAsS", "space_group": "P2_1/c", "property": "surface energy and band edges", "of": {"face": "(0 0 1)", "termination": "As, with S at 0.26 Å beneath it as cut"}, "method": {"name": "r²SCAN on a slab, with HSE06 for the band edges that are marked so", "program": "dft", "known_error": "In our tests on ten faces, ionisation energies were on average 0.4 eV off in HSE06 and 0.8 in r²SCAN, and up to 1.1 and 1.7 too low (MgO), and seven faces' affinities 0.3 and 0.4 eV off on average, and up to 0.9 and 1.2; the surface energy is untested."}, "notes": ["The slab has no spin, so any moment that Fe would take up at the face is left out.", "The band edges given are the crystal's own.", "The surface stress is rough: in our test on one face of a metal, it went from 0.8 to 1.9 N/m with the mesh and the thickness.", "The cut breaks 6.2 Fe–As (2.39 Å), 6.2 Fe–S (2.19 Å) and 3.1 Fe–Fe (2.67 Å) bonds per nm², for the two new faces together.", "The slab is bare and stoichiometric. A learned potential (PET-OMat) chose its cut and starting positions, from which r²SCAN relaxed it, with its middle held. A reconstruction may have been missed."], "caution": "Some of these results are doubtful; see the notes after them.", "structure": {"cell": {"a": 5.697, "b": 5.643, "c": 5.714, "beta": 111.72}, "sites": [["Fe", "4e", 0.2126, 0.0087, 0.2038], ["As", "4e", 0.3527, 0.6304, 0.1288], ["S", "4e", 0.1523, 0.1304, 0.8225]], "relaxed_in": "r²SCAN", "starting_structure": "a measured one from the Crystallography Open Database", "slab": {"atoms": 36, "thickness_A": 15.9, "surface_cell": {"a": 5.64, "b": 5.7, "gamma": 90.0}}}, "values": {"surface_energy_J_per_m2": 1.21, "ionisation_energy_eV": 5.26, "electron_affinity_eV": 4.43, "ionisation_energy_hse06_eV": 5.53, "electron_affinity_hse06_eV": 4.25, "work_function_eV": 5.01, "gap_at_face_eV": 0.0, "tensile_surface_stress_averaged_over_directions_N_per_m": -0.3, "outer_atoms_move_out_from_slab_middle_A": {"As": -0.21}}, "ground_state": {"method": "r²SCAN", "program": "dft", "energy_above_hull_meV_per_atom": 5, "magnetic_order": "none"}, "notes_on_the_results": {"notes": ["The face has states of its own at the Fermi level. Moments or a larger reconstruction could open a gap and lower the energy.", "The band edges in HSE06 rest on its gap for the crystal, of 1.28 eV. If this gap lies between the filled and the empty d levels of Fe, HSE06 may overstate it, since in pyrite it sets such levels over 1 eV farther apart than GW does (Zhang and Jiang, 2021, Front. Chem. 9, 747972).", "HSE06 was run on a mesh that is coarse for a slab with no gap, so its band edges are less sure.", "The remaining notes are on the crystal's structure and ground state.", "At its size, the gap in r²SCAN is typically 20 to 40% too narrow, by our tests, and can be under half the real one."]}, "run_times": {"this_property": ["The learned potential PET-OMat, first guess at the structure, which DFT may not use (12 atoms): 13 s on 4 vCPUs (AMD EPYC).", "The learned potential PET-OMat, screening and relaxations of candidate slabs, 3 runs (at most 128 atoms): from 32 s (1 face) to 4.4 min (14 faces) on 16 vCPUs (AMD EPYC), summing to 5.7 min.", "r²SCAN relaxation in a fixed cell, 10 runs (cell with vacuum): from 19 s (24 atoms, 16 k-points, 6 steps) to 69 s (36 atoms, 49 k-points, 6 steps) on 16 vCPUs (AMD EPYC), summing to 5.0 min.", "r²SCAN single point, 9 runs: from 10 s (36 atoms, 25 k-points, cell with vacuum) to 81 s (36 atoms, 100 k-points, cell with vacuum) on 16 vCPUs (AMD EPYC), summing to 4.8 min.", "r²SCAN single point, 7 runs: from 13 s (24 atoms, 9 k-points, cell with vacuum) to 40 s (24 atoms, 25 k-points, cell with vacuum) on 4 vCPUs (AMD EPYC), summing to 2.5 min.", "HSE06 single point with band energies (12 atoms, 96 k-points, bands at 7 k-points): 19 s on 16 vCPUs (AMD EPYC).", "HSE06 single point (12 atoms, 96 k-points): 55 s on 16 vCPUs (AMD EPYC).", "r²SCAN single point with band energies, 2 runs (12 atoms, bands at 1 k-point): 13 s (96 k-points) and 14 s (5×5×5 k-mesh) on 4 vCPUs (AMD EPYC).", "r²SCAN single point with band energies, 2 runs (36 atoms, 25 k-points, cell with vacuum): 30 s (bands at 28 k-points) and 40 s (bands at 38 k-points) on 16 vCPUs (AMD EPYC).", "HSE06 single point, 4 runs (24 atoms, cell with vacuum): from 42 s (9 k-points) to 92 s (16 k-points) on 16 vCPUs, summing to 4.4 min.", "Together these used 6.2 vCPU-hours.", "These runs were for 4 cuts of its faces together."]}}